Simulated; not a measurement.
{"formula": "KNaTl2Cl8", "space_group": "I-4", "property": "band gap", "method": {"name": "HSE06, without phonons or spin–orbit coupling, but for the values that name the coupling", "program": "dft", "known_error": "In our tests on 150 semiconductors to which it gave 1 to 4 eV, HSE06 missed the measured gap by 0.3 eV on average, and was up to about 1 eV too narrow in ionic ones."}, "notes": ["The change that spin–orbit coupling makes to the gap is from HSE06 made self-consistent with it."], "values": {"band_gap_eV": 3.46, "gap_type": "direct", "valence_top_at": "Γ", "conduction_bottom_at": "Γ", "least_direct_gap_eV": 3.46, "band_gap_with_spin_orbit_eV": 3.45, "least_direct_gap_with_spin_orbit_eV": 3.45}, "structure": {"cell": {"a": 6.716, "c": 14.712}, "sites": [["K", "2a", 0, 0, 0], ["Na", "2c", 0, 0.5, 0.25], ["Tl", "2b", 0, 0, 0.5], ["Tl", "2d", 0, 0.5, 0.75], ["Cl", "8g", 0.1734, 0.2526, 0.4081], ["Cl", "8g", 0.1854, 0.7583, 0.834]], "relaxed_in": "r²SCAN+rVV10", "starting_structure": "a calculated one from the Alexandria database"}, "ground_state": {"method": "r²SCAN+rVV10", "program": "dft", "energy_above_hull_meV_per_atom": 12, "band_gap_eV": 2.56, "band_gap_with_spin_orbit_eV": 2.55, "magnetic_order": "none"}, "run_times": {"this_property": ["HSE06 single point with band energies (12 atoms, 32 k-points, bands at 3 k-points): 40 s on 16 vCPUs (AMD EPYC).", "HSE06 single point (12 atoms, 16 k-points): 13 s on 16 vCPUs (AMD EPYC).", "HSE06+SOC single point (12 atoms, 16 k-points): 39 s on 16 vCPUs (AMD EPYC).", "Together these used 25 vCPU-minutes."]}}